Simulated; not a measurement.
{"formula": "Nb4C2AsP", "space_group": "P-6m2", "property": "relaxed structure and formation energy", "method": {"name": "r²SCAN", "program": "dft", "known_error": "On compounds other than oxides and halides in our tests, it missed measured formation enthalpies by 0.06 eV per atom and volumes by 1.6% on average. Its competing phases and elements may have used any of our builds. Put on one zero, their energies agreed within 0.13 meV per atom in nine of ten, but about one magnetic run in fifty ended in another state."}, "notes": ["A learned potential took the relaxation's first steps, and DFT finished it. No distortion of lower symmetry was looked for, except any that an order of spins or orbitals brings, so the crystal may be unstable against one.", "The hull is built from a list of measured and predicted phases of these elements, in the same method. Most of those were relaxed by a learned potential and then loosely by DFT, which in a few left the potential's cell as it was.", "In our tests the cohesive energies of 22 transition metals missed by 0.4 eV per atom on average, and a compound carries its elements' errors in proportion.", "The states at the Fermi level are averaged over about 0.1 eV.", "A label such as Nb1 counts that element's sites, in the structure's order.", "Our list of phases has no other structure of this formula, so none was compared."], "structure": {"cell": {"a": 3.321, "c": 11.736}, "sites": [["Nb", "2g", 0, 0, 0.3528], ["Nb", "2h", "1/3", "2/3", 0.159], ["C", "2i", "2/3", "1/3", 0.254], ["As", "1a", 0, 0, 0], ["P", "1d", "1/3", "2/3", 0.5]], "relaxed_in": "r²SCAN", "before_relaxation": {"source": "a calculated one from the Open Quantum Materials Database", "space_group": "P-6m2", "cell": {"a": 3.322, "c": 11.873}, "sites": [["Nb", "2g", 0, 0, 0.3539], ["Nb", "2h", "1/3", "2/3", 0.1597], ["C", "2i", "2/3", "1/3", 0.2548], ["As", "1a", 0, 0, 0], ["P", "1d", "1/3", "2/3", 0.5]]}}, "values": {"formation_energy_eV_per_atom": -0.821, "energy_above_hull_meV_per_atom": 6, "cohesive_energy_eV_per_atom": 6.72, "band_gap_eV": 0.0, "states_at_fermi_level_per_eV_per_atom": 0.35, "unenhanced_sommerfeld_coefficient_mJ_per_K2_per_mol_of_atoms": 0.82, "density_g_per_cm3": 7.43, "volume_Å3_per_atom": 14.01, "magnetic_order": "none", "dimensions_of_bonding": 3, "is_polar": false, "nearest_neighbours_Å": {"Nb–C": 2.22, "Nb–P": 2.58, "Nb–As": 2.68}, "neighbours": {"Nb1": "3 C at 2.24 Å, 3 P at 2.58 Å and 10 Nb (3 at 2.97, 6 at 3.32 and 1 at 3.45 Å) [NbC₃P₃ octahedron, angles 80 to 96°]", "Nb2": "3 C at 2.22 Å, 3 As at 2.68 Å and 9 Nb (3 at 2.97 and 6 at 3.32 Å) [NbC₃As₃ octahedron, angles 77 to 97°]", "C": "6 Nb (3 at 2.22 and 3 at 2.24 Å)", "As": "6 Nb at 2.68 Å", "P": "6 Nb at 2.58 Å"}, "lowest_mixture_of_other_formulas": [{"formula": "Nb2CAs", "space_group": "P6_3/mmc", "share_of_atoms": 0.5, "formation_energy_eV_per_atom": -0.753, "structure_is_from": "the Materials Project"}, {"formula": "Nb3CP2", "space_group": "P6_3/mmc", "share_of_atoms": 0.375, "formation_energy_eV_per_atom": -0.986, "structure_is_from": "our own calculations"}, {"formula": "Nb6C5", "space_group": "C2/m", "share_of_atoms": 0.115, "formation_energy_eV_per_atom": -0.699, "structure_is_from": "the Materials Project"}, {"formula": "C", "share_of_atoms": 0.01}], "energy_above_that_mixture_meV_per_atom": 6}, "notes_on_the_results": {"notes": ["Through its 3 C and 3 P, Nb1 shares a face with 1 Nb, edges with 9 Nb, and corners with 9 Nb (Nb–C/P–Nb 136 to 179°). Through its 3 C and 3 As, Nb2 shares a face with 1 Nb, edges with 9 Nb, and corners with 9 Nb (Nb–C/As–Nb 138 to 179°).", "The formation energy is relative to bcc Nb, graphite, black As (not its usual form) and black P (measured enthalpies usually start from red P or else from white P, which lies higher).", "No lower state came from starting with parallel spins."]}, "run_times": {"relaxation_and_ground_state": ["The learned potential PET-MAD, first guess at the structure, which DFT may not use (8 atoms): 15 s on 4 vCPUs (Intel Xeon).", "r²SCAN single point, 5 runs (8 atoms): from 7 s (363 k-points, light settings) to 15 s (1,125 k-points) on 4 vCPUs (AMD EPYC), summing to 55 s.", "r²SCAN relaxation (8 atoms, 484 k-points, 4 steps): 21 s on 4 vCPUs (AMD EPYC).", "r²SCAN relaxation (8 atoms, 1,125 k-points, 4 steps): 10 s on 16 vCPUs (AMD EPYC).", "r²SCAN single point with band energies (8 atoms, 576 k-points, bands at 184 k-points): 19 s on 4 vCPUs (AMD EPYC).", "Together these used 10 vCPU-minutes."]}}